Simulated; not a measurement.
{"formula": "U2HfS6", "space_group": "C2/m", "property": "magnetic ground state among collinear orders", "method": {"name": "r²SCAN+rVV10", "program": "dft", "known_error": "On compounds of Ce, Yb and the actinides in our tests, it told rightly whether a magnet has a net moment or is an antiferromagnet in 29 of 41, and gave moments to 30 of 43 that have no magnetic order. Its competing phases and elements may have used any of our builds. Put on one zero, their energies agreed within 0.13 meV per atom in nine of ten, but about one magnetic run in fifty ended in another state."}, "notes": ["The moments are spins alone, and a site's is that within a sphere whose radius is about 0.4 of its atom's shortest bond.", "A label such as S1 counts that element's sites, in the structure's order.", "The values with spin–orbit coupling rest on a further run, with no atom moved and the spins started along c. All the others leave it out. A small change in an actinide's spin doesn't show that the coupling matters little.", "The polarisation is averaged over about 0.1 eV.", "A partly filled 5f shell has several states in r²SCAN, and a calculation can end in one that is up to 0.1 eV per atom above the lowest, with another gap and another ranking of the magnetic orders.", "The moments on uranium are the spins alone, without the orbital moment, which opposes the spin and is usually as large or larger. The real moments on uranium, and their order, may be quite different, or they may vanish.", "r²SCAN+rVV10 can give a metal moments that are too large, or that the real one lacks, and can choose the wrong order."], "caution": "Some of these results are doubtful; see the notes after them.", "values": {"magnetic_order": "ferromagnetic", "kind_of_order_is_decided_in_this_method": false, "net_moment_μB_per_formula_unit": 4.0, "magnetisation_T": 0.2, "site_moments_μB": {"U": 1.89, "S1": -0.06, "S2": -0.09, "S3": -0.03}, "spin_polarisation_at_fermi_level_percent": 100, "whole_band_gap_of_the_insulating_spin_eV": 2.15, "with_spin_orbit": {"sizes_of_spin_moments_μB": {"U": 1.76}, "net_spin_moment_μB_per_formula_unit": 3.77}, "without_it_on_the_same_k_points": {"sizes_of_spin_moments_μB": {"U": 1.89}, "net_spin_moment_μB_per_formula_unit": 4.0}, "list_of_orders": [{"order": "parallel spins", "energy_meV_per_magnetic_atom": 0}, {"order": "spins opposed in none of the U–U pairs at 3.90 Å, none at 4.06 Å, all at 5.87 Å and none at 6.61 Å", "energy_meV_per_magnetic_atom": 0.1}, {"order": "spins opposed in half of the U–U pairs at 3.90 Å, 1/4 at 4.06 Å, none at 5.87 Å and half at 6.61 Å", "energy_meV_per_magnetic_atom": 6.3}, {"order": "spins opposed in none of the U–U pairs at 3.90 Å, none at 4.06 Å, none at 5.87 Å and all at 6.61 Å", "energy_meV_per_magnetic_atom": 14.3}, {"order": "spins opposed in all of the U–U pairs at 3.90 Å, half at 4.06 Å, all at 5.87 Å and all at 6.61 Å", "energy_meV_per_magnetic_atom": 32}]}, "structure": {"cell": {"a": 13.499, "b": 3.898, "c": 8.917, "beta": 100.34}, "sites": [["U", "4i", 0.3361, 0, 0.6764], ["Hf", "2a", 0, 0, 0], ["S", "4i", 0.024, 0, 0.288], ["S", "4i", 0.3028, 0, 0.3671], ["S", "4i", 0.3718, 0, 0.9831]], "relaxed_in": "r²SCAN+rVV10", "starting_structure": "a calculated one from the Alexandria database"}, "ground_state": {"method": "r²SCAN+rVV10", "program": "dft", "energy_above_hull_meV_per_atom": 102}, "notes_on_the_results": {"notes": ["By their coarse meshes of k-points, the list's energies can be several meV off.", "The magnetic order is undecided, since the lowest states are too close to rank with confidence. One of them has opposed spins and no net moment, and the values are for another.", "This is the lowest state found from 19 collinear starts. The list's distances and energies, per U, are from rougher runs with fewer k-points, on the structure relaxed from parallel spins. With the two compared states relaxed and with the full k-points, the best other state lies 0.4 meV per U higher. The list leaves out further states, from +15.8 up.", "It is a half-metal, with its gap in the minority spin. r²SCAN puts the filled 5f levels of uranium too high and the empty ones too low, which can close a gap, and then makes its magnetic order and spin polarisation unreliable."]}}